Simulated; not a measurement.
{"formula": "Ti2Mn2Rh2GaAl", "space_group": "P-4m2", "property": "magnetic ordering temperature, exchange couplings and magnons", "method": {"name": "r²SCAN linear response, with a classical Monte Carlo", "program": "The DFT code and UppASD 6.0.2"}, "notes": ["The spins are turned slightly, with all the electrons free to relax, and the energy is mapped on E = −Σ J e·e over pairs of unit vectors, so a positive J favours parallel spins.", "The magnons are from linear spin-wave theory without anisotropy.", "The Curie–Weiss temperature is much rougher than an ordering temperature, and can have the wrong sign where couplings compete.", "A coupling's neighbours are the number of such pairs that an atom of its first site has, on average.", "With the same couplings, quantum spins S would have mean-field and Curie–Weiss temperatures (S + 1)/S times as large as these classical ones.", "The remaining notes are on the crystal's structure and ground state.", "r²SCAN can choose the wrong magnetic order, or give one to a crystal that really has none."], "caution": "Some of these results are doubtful; see the notes after them.", "values": {"neel_temperature_K": 429, "mean_field_temperature_K": 565, "curie_weiss_temperature_K": -712, "model_keeps_the_order": true, "magnon_bandwidth_meV": 98, "fastest_magnon_speed_km_per_s": 41, "mean_spins_with_what_they_induce_μB": {"Mn": 3.95}, "chief_couplings": [{"pair": "Mn–Mn", "distance_Å": 4.27, "neighbours": 4, "spins": "half opposed", "J_meV": -16.5}, {"pair": "Mn–Mn", "distance_Å": 4.3, "neighbours": 2, "spins": "opposed", "J_meV": -18.3}, {"pair": "Mn–Mn", "distance_Å": 4.3, "neighbours": 2, "spins": "parallel", "J_meV": -13.3}, {"pair": "Mn–Mn", "distance_Å": 4.42, "neighbours": 4, "spins": "opposed", "J_meV": -16.0}, {"pair": "Mn–Mn", "distance_Å": 5.87, "neighbours": 2, "spins": "opposed", "J_meV": -12.6}, {"pair": "Mn–Mn", "distance_Å": 6.25, "neighbours": 2, "spins": "parallel", "J_meV": 12.0}, {"pair": "Mn–Mn", "distance_Å": 6.25, "neighbours": 2, "spins": "parallel", "J_meV": 8.0}, {"pair": "Mn–Mn", "distance_Å": 7.35, "neighbours": 8, "spins": "parallel", "J_meV": 1.4}]}, "structure": {"cell": {"a": 4.416, "c": 5.873}, "sites": [["Ti", "1a", 0, 0, 0], ["Ti", "1c", 0.5, 0.5, 0.5], ["Mn", "2g", 0, 0.5, 0.2477], ["Rh", "2g", 0, 0.5, 0.7469], ["Ga", "1b", 0.5, 0.5, 0], ["Al", "1d", 0, 0, 0.5]], "relaxed_in": "r²SCAN", "starting_structure": "a calculated one from the Open Quantum Materials Database"}, "ground_state": {"method": "r²SCAN", "program": "dft", "energy_above_hull_meV_per_atom": 54, "magnetic_order": "antiferromagnetic"}, "notes_on_the_results": {"notes": ["In this calculation it is an insulator, with a gap of 0.14 eV. That is judged on a k-mesh, between whose points so narrow a gap may close.", "All of one atom's couplings add up to: Mn +149 meV. In such a sum each counts as positive where it favours this order. The model fades them out between 7 and 14 Å, and each sum is of the faded ones, though the chief couplings are given whole. Pairs that the crystal's symmetry relates have different couplings in this order, which no Heisenberg model on a rigid lattice would give. One cause may be that the order strains the cell, so that the pairs' lengths differ from those listed by up to 0.05 Å. The couplings are therefore averaged for all but the magnons, and then add up to: Mn +146 meV. In the model, parallel spins lie 165 meV per spin above this order, with the structure held.", "In the model this order is stable against every small turn, so no spiral, canting or other order lies lower.", "Couplings that oppose this order cancel 34% of those that favour it. The Monte Carlo's figure is sensitive to errors in that share.", "The response is on a k-mesh of 128 points, with a smearing of 0.05 eV. The DFT code warned that this smearing is too wide for a gap on that mesh, so the couplings may be far from those at 0 K.", "For Cr, Mn, Fe and Ni, r²SCAN's couplings are usually too strong (judging by Alaei et al., arXiv:2504.15764). Classical spins order too low, which partly hides that in the temperature.", "The remaining notes are on the crystal's structure and ground state.", "In its magnetic order, a distortion strains the crystal by up to 0.7%, which is averaged out in the structure that is given.", "Calculated moments can open a gap as narrow as this crystal's in one that is really a metal, as r²SCAN's do in TaSe₂, though a real gap may also be wider."]}, "run_times": {"this_property": ["r²SCAN single point (16 atoms, 72 k-points, spin-polarised, light settings): 29 s on 4 vCPUs (Intel Xeon).", "r²SCAN single point with exchange couplings (16 atoms, 128 k-points, spin-polarised): 13 min on 16 vCPUs (Intel Xeon).", "UppASD, classical Heisenberg Monte Carlo temperature scan with the model's ground state and spin waves (4 spins and 392 couplings per cell, supercells of some thousands of spins): 2.3 min on 2 vCPUs (AMD EPYC).", "Together these used 3.5 vCPU-hours."]}}